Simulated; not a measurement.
{"material": "amorphous Sc₀.₉Al₀.₁O₁.₅ on monolayer MoS₂", "family": "amorphous insulators on monolayer channels", "design": {"channel": "MoS2", "host": "Sc", "guest": "Al", "share": 0.1, "nitrogen": 0}, "what": "one periodic stack of amorphous Sc₀.₉Al₀.₁O₁.₅ and monolayer MoS₂, with two interfaces", "formula": "Al5Mo12Sc43H8O76S24", "method": "A stack is periodic, with one perfect trigonal prismatic sheet of 12 formula units between the two faces of a film of the insulator. The film was melted and quenched alone by the learned potential PET-MAD, with every mass set to 25 u, and four hydrogens on each face, which extra anions balance (two H₂O in an oxide). Restraints kept it within 21 Å, the anions apart, and each hydrogen on an anion near its face. That potential, with D3's dispersion, laid the sheet on the film and set the stack's height. Then r²SCAN+rVV10 relaxed its atoms for up to about eight steps at Γ, and r²SCAN at one other k-point lined up the sheet and the film's middle by the potentials at their atoms. The insulator's edges are medians over 6 cells of the glass alone, which PET-MAD quenched and r²SCAN relaxed. They are from PBE0 with 1/ε∞ of exact exchange, in one snapshot of PET-MAD's zero-point and 300 K vibrations. The sheet is cut from the 2H crystal, as r²SCAN+rVV10 relaxes that. Its edges are the free sheet's in HSE06, each moved as spin–orbit coupling moves r²SCAN's. The code is our DFT code, but for the crystal, the spin–orbit shifts and the glass's ε∞, which are VASP's.", "check_against_measurements": {"summary": "This method failed its check, against 20 barriers for holes by photoemission on MoS₂ and WS₂ of one or more layers. A change of insulator was 1.31 eV off (root mean square), where 0.5 was allowed and predicting no change gives 1.28. The values were 1.0 eV off, and the worst, one each of TiO₂ and ZnO, 2.5 eV. Three changes of channel on silica were 0.95 eV off, against 0.57. Six conduction edges by internal photoemission were from 0.4 eV too low to 1.4 eV too high. These figures are from before hydrogen was tethered to the anions in the melt. The channel's gap, which the barrier for electrons subtracts, is unchecked, as are the density, the permittivity and the bonds.", "properties": {}}, "caveats": ["The barriers rest on the dipoles of the film's faces, which the potential and the assumed amount of hydrogen set, and the standard errors leave that out. The potential feels no long-range field, and nothing keeps a film unpolarised. So a stack's barriers are for the film's middle, between faces whose own can differ by 2 eV. An insulator that is grown on a sheet may meet it quite differently, and its screening of the sheet's gap isn't included.", "A stack has a gap if r²SCAN gives it over 0.3 eV at its one k-point. The others are averaged in, and the mean is unsound if they are the majority.", "By our own rule, a cell is partly crystallised if its cations' strongest Bragg peak is over half a perfect crystal's. Glassy ones have 0.15 to 0.4 of it, and some lie between.", "The hybrid's gaps of these glasses can miss those of real films by about 2 eV either way. Silica's is 9.9 eV against a measured 8.9 (Afanas'ev and Stesmans, 2000).", "The quick quench leaves defects in some films, such as molecules of water, or silicon with under four anions."], "this_stack": {"electron_barrier_ev": 2.625, "hole_barrier_ev": 1.245, "r2scan_gap_at_one_k_point_ev": 2.069}, "mean_of_all_stacks": {"electron_barrier_ev": 2.825, "hole_barrier_ev": 1.046, "percent_with_a_gap": 100.0}, "partly_crystallised": false, "strongest_bragg_peak_of_the_cations": 0.348, "closest_pair_across_without_hydrogen": {"atoms": "S–O", "angstrom": 2.89}, "hydrogens_on_no_anion": 0, "quench_ps": 13.8, "structure_from_learned_potential": {"lattice_angstrom": [[11.0, 0.0, 0.0], [-5.5, 9.526, 0.0], [0.0, 0.0, 25.988]], "sites_fractional": [["Mo", 0.1719, 0.6686, 0.0617], ["S", 0.8371, 0.3341, 0.0019], ["S", 0.8367, 0.3335, 0.1206], ["Mo", 0.3379, 0.0013, 0.0618], ["S", 0.0047, 0.6687, 0.002], ["S", 0.0045, 0.6684, 0.1215], ["Mo", 0.1715, 0.1679, 0.0618], ["S", 0.8379, 0.8348, 0.002], ["S", 0.838, 0.835, 0.1216], ["Mo", 0.339, 0.5015, 0.0612], ["S", 0.0049, 0.1673, 0.0019], ["S", 0.0048, 0.1687, 0.1216], ["Mo", 0.5048, 0.8346, 0.0618], ["S", 0.1718, 0.5019, 0.0017], ["S", 0.1723, 0.5014, 0.1208], ["Mo", 0.5042, 0.3342, 0.0616], ["S", 0.1714, 0.0014, 0.0021], ["S", 0.1712, 0.0016, 0.1216], ["Mo", 0.6713, 0.6683, 0.0618], ["S", 0.3379, 0.3339, 0.0018], ["S", 0.338, 0.3352, 0.1213], ["Mo", 0.8378, 0.0012, 0.0618], ["S", 0.5056, 0.6688, 0.0018], ["S", 0.5047, 0.6681, 0.1214], ["Mo", 0.6698, 0.1665, 0.0612], ["S", 0.3384, 0.8352, 0.0019], ["S", 0.3381, 0.8352, 0.1217], ["Mo", 0.8374, 0.5014, 0.0616], ["S", 0.5036, 0.1676, 0.0018], ["S", 0.5047, 0.1681, 0.1214], ["Mo", 0.0045, 0.8352, 0.0618], ["S", 0.6708, 0.5015, 0.0019], ["S", 0.671, 0.5013, 0.1215], ["Mo", 0.0049, 0.3342, 0.0614], ["S", 0.6714, 0.0006, 0.0019], ["S", 0.6712, 0.0018, 0.1214], ["O", 0.2596, 0.0144, 0.4804], ["O", 0.6609, 0.4605, 0.407], ["O", 0.3283, 0.1496, 0.7235], ["O", 0.8838, 0.8227, 0.6368], ["Sc", 0.215, 0.6396, 0.6729], ["O", 0.1461, 0.6841, 0.5994], ["O", 0.4253, 0.9995, 0.6691], ["Sc", 0.9877, 0.8259, 0.3737], ["Sc", 0.5314, 0.0974, 0.556], ["Sc", 0.9082, 0.8139, 0.7882], ["Sc", 0.1268, 0.1004, 0.7326], ["O", 0.3145, 0.7757, 0.4471], ["Sc", 0.9531, 0.6866, 0.6769], ["Sc", 0.179, 0.1923, 0.299], ["O", 0.8923, 0.105, 0.4719], ["O", 0.3885, 0.1736, 0.4024], ["O", 0.5045, 0.714, 0.3619], ["O", 0.7974, 0.7732, 0.3448], ["O", 0.494, 0.3921, 0.6414], ["O", 0.6689, 0.4023, 0.7885], ["O", 0.3438, 0.1663, 0.2921], ["O", 0.8621, 0.1937, 0.686], ["O", 0.2214, 0.4508, 0.6826], ["Sc", 0.4956, 0.2957, 0.3449], ["O", 0.4276, 0.5439, 0.4344], ["Sc", 0.1308, 0.5505, 0.2724], ["Sc", 0.5341, 0.802, 0.5781], ["O", 0.9819, 0.3868, 0.6065], ["O", 0.8212, 0.6826, 0.7298], ["Sc", 0.4668, 0.2109, 0.6696], ["O", 0.4876, 0.0593, 0.7793], ["Sc", 0.0972, 0.2939, 0.6269], ["Sc", 0.2576, 0.9015, 0.6155], ["O", 0.4368, 0.9595, 0.3163], ["O", 0.7967, 0.2511, 0.7894], ["O", 0.0667, 0.9767, 0.3168], ["Sc", 0.5114, 0.7416, 0.7666], ["O", 0.662, 0.2657, 0.3383], ["Al", 0.7802, 0.0818, 0.5882], ["O", 0.4016, 0.1544, 0.5927], ["Sc", 0.0412, 0.3275, 0.4689], ["Sc", 0.3445, 0.4701, 0.5051], ["O", 0.6582, 0.9339, 0.2881], ["O", 0.3915, 0.8938, 0.562], ["Al", 0.004, 0.9903, 0.6075], ["Sc", 0.3726, 0.9886, 0.4265], ["Sc", 0.073, 0.8733, 0.5064], ["O", 0.2587, 0.654, 0.337], ["Sc", 0.7207, 0.1214, 0.4611], ["O", 0.6946, 0.1789, 0.6084], ["O", 0.5941, 0.6566, 0.5936], ["O", 0.088, 0.2438, 0.7663], ["O", 0.8402, 0.1082, 0.3567], ["O", 0.7847, 0.5231, 0.5255], ["Sc", 0.9718, 0.5351, 0.5593], ["Sc", 0.2525, 0.9536, 0.3063], ["O", 0.6904, 0.7347, 0.8039], ["O", 0.6482, 0.2489, 0.703], ["Sc", 0.452, 0.7888, 0.2997], ["O", 0.9609, 0.5172, 0.7124], ["O", 0.9837, 0.1232, 0.2623], ["O", 0.6644, 0.0053, 0.5343], ["Sc", 0.8396, 0.3599, 0.6598], ["O", 0.2856, 0.3798, 0.5871], ["O", 0.1049, 0.1187, 0.6565], ["Sc", 0.2544, 0.7068, 0.5225], ["O", 0.2013, 0.8755, 0.3789], ["O", 0.0032, 0.4743, 0.2138], ["O", 0.1949, 0.2796, 0.4803], ["Sc", 0.8245, 0.4293, 0.3786], ["O", 0.14, 0.763, 0.2681], ["Sc", 0.2253, 0.4551, 0.7626], ["O", 0.1194, 0.9352, 0.7733], ["O", 0.5882, 0.1912, 0.4897], ["Sc", 0.7703, 0.6642, 0.5744], ["O", 0.5696, 0.6583, 0.7064], ["O", 0.9583, 0.6359, 0.3912], ["O", 0.8492, 0.5489, 0.621], ["O", 0.4321, 0.6874, 0.5162], ["Sc", 0.3205, 0.4997, 0.3624], ["O", 0.478, 0.3909, 0.5218], ["Sc", 0.8406, 0.9609, 0.3109], ["O", 0.1783, 0.3908, 0.2985], ["O", 0.9024, 0.44, 0.8797], ["O", 0.1214, 0.9435, 0.5802], ["Sc", 0.893, 0.4696, 0.7896], ["O", 0.1396, 0.4903, 0.5164], ["Sc", 0.6424, 0.0747, 0.3386], ["O", 0.9631, 0.4389, 0.3252], ["Sc", 0.752, 0.8379, 0.6904], ["O", 0.8522, 0.3232, 0.4385], ["O", 0.5691, 0.9923, 0.4135], ["O", 0.6557, 0.9359, 0.736], ["Al", 0.8528, 0.9268, 0.4725], ["O", 0.8748, 0.8484, 0.5305], ["O", 0.1659, 0.2343, 0.3726], ["O", 0.4188, 0.5202, 0.7848], ["Al", 0.6283, 0.2283, 0.7729], ["O", 0.3155, 0.6893, 0.7446], ["Sc", 0.6278, 0.626, 0.3832], ["Sc", 0.1514, 0.6597, 0.3968], ["O", 0.4778, 0.4658, 0.3373], ["Sc", 0.4988, 0.7631, 0.439], ["O", 0.0973, 0.5034, 0.808], ["O", 0.9077, 0.9687, 0.7416], ["O", 0.3893, 0.6976, 0.6324], ["O", 0.1315, 0.4504, 0.4067], ["O", 0.6888, 0.9375, 0.6323], ["Sc", 0.6253, 0.0476, 0.6821], ["Sc", 0.6324, 0.3927, 0.4804], ["O", 0.3412, 0.6633, 0.24], ["Sc", 0.2058, 0.1443, 0.4343], ["O", 0.6955, 0.7991, 0.4445], ["Sc", 0.4346, 0.5426, 0.6471], ["O", 0.9351, 0.6599, 0.8243], ["O", 0.9507, 0.1119, 0.584], ["Al", 0.4063, 0.3163, 0.5817], ["O", 0.1655, 0.8064, 0.6859], ["Sc", 0.6175, 0.552, 0.7692], ["Sc", 0.0151, 0.3016, 0.3499], ["Sc", 0.3043, 0.9581, 0.7435], ["O", 0.069, 0.6953, 0.5043], ["Sc", 0.8748, 0.138, 0.7556], ["O", 0.0054, 0.9408, 0.4394], ["H", 0.9035, 0.4297, 0.2189], ["H", 0.371, 0.6515, 0.2065], ["H", 0.078, 0.7545, 0.2404], ["H", 0.9652, 0.1795, 0.2387], ["H", 0.1544, 0.6046, 0.8063], ["H", 0.9414, 0.6469, 0.8607], ["H", 0.8392, 0.3777, 0.9057], ["H", 0.9864, 0.4329, 0.8814]]}, "structure_after_r2scan": {"lattice_angstrom": [[11.0, 0.0, 0.0], [-5.5, 9.526, 0.0], [0.0, 0.0, 25.988]], "sites_fractional": [["Mo", 0.1577, 0.644, 0.0658], ["S", 0.824, 0.3106, 0.0054], ["S", 0.8235, 0.3095, 0.1253], ["Mo", 0.3241, 0.9773, 0.0657], ["S", 0.9911, 0.6442, 0.0057], ["S", 0.9911, 0.6444, 0.1258], ["Mo", 0.1577, 0.1442, 0.0657], ["S", 0.8246, 0.8109, 0.0055], ["S", 0.8245, 0.8111, 0.1258], ["Mo", 0.3243, 0.4772, 0.0651], ["S", 0.9911, 0.1441, 0.0055], ["S", 0.9909, 0.1447, 0.1255], ["Mo", 0.4909, 0.8108, 0.0656], ["S", 0.1575, 0.4778, 0.0053], ["S", 0.1584, 0.477, 0.1254], ["Mo", 0.491, 0.3107, 0.0656], ["S", 0.1576, 0.9775, 0.0056], ["S", 0.1577, 0.9775, 0.1259], ["Mo", 0.6582, 0.6441, 0.0656], ["S", 0.3243, 0.3102, 0.0054], ["S", 0.3243, 0.311, 0.1257], ["Mo", 0.8242, 0.9775, 0.0656], ["S", 0.4915, 0.6443, 0.0054], ["S", 0.491, 0.6437, 0.1253], ["Mo", 0.6571, 0.1435, 0.0652], ["S", 0.3241, 0.8106, 0.0056], ["S", 0.3245, 0.8109, 0.1259], ["Mo", 0.8244, 0.4774, 0.0658], ["S", 0.4903, 0.1438, 0.0054], ["S", 0.4911, 0.1439, 0.1257], ["Mo", 0.9911, 0.8109, 0.0656], ["S", 0.6579, 0.4774, 0.0056], ["S", 0.6577, 0.4773, 0.1258], ["Mo", 0.9911, 0.3111, 0.0655], ["S", 0.6575, 0.9769, 0.0054], ["S", 0.6576, 0.9776, 0.1257], ["O", 0.271, 0.0153, 0.4751], ["O", 0.657, 0.4606, 0.4056], ["O", 0.3291, 0.1563, 0.7216], ["O", 0.8918, 0.8339, 0.637], ["Sc", 0.2224, 0.6504, 0.6716], ["O", 0.1567, 0.6955, 0.5983], ["O", 0.4315, 0.0104, 0.6689], ["Sc", 0.9803, 0.826, 0.3745], ["Sc", 0.5403, 0.1112, 0.5532], ["Sc", 0.9096, 0.8253, 0.789], ["Sc", 0.128, 0.1076, 0.7305], ["O", 0.3145, 0.7729, 0.442], ["Sc", 0.9602, 0.6996, 0.6786], ["Sc", 0.1642, 0.1874, 0.2981], ["O", 0.9009, 0.1146, 0.4711], ["O", 0.3812, 0.1651, 0.3943], ["O", 0.5035, 0.7183, 0.3602], ["O", 0.7923, 0.7734, 0.3424], ["O", 0.5012, 0.4035, 0.6418], ["O", 0.6726, 0.4122, 0.7876], ["O", 0.3327, 0.1667, 0.2874], ["O", 0.8677, 0.2054, 0.6859], ["O", 0.2283, 0.4626, 0.6818], ["Sc", 0.4897, 0.293, 0.3388], ["O", 0.4386, 0.5522, 0.4333], ["Sc", 0.1317, 0.5427, 0.2716], ["Sc", 0.5409, 0.8141, 0.577], ["O", 0.9881, 0.3985, 0.6068], ["O", 0.8244, 0.6939, 0.7304], ["Sc", 0.4729, 0.2205, 0.6693], ["O", 0.4904, 0.0699, 0.7794], ["Sc", 0.1026, 0.303, 0.6266], ["Sc", 0.2669, 0.9128, 0.6145], ["O", 0.4292, 0.9628, 0.3242], ["O", 0.8016, 0.2628, 0.7899], ["O", 0.0619, 0.9729, 0.3159], ["Sc", 0.5161, 0.7528, 0.7665], ["O", 0.6614, 0.2694, 0.3325], ["Al", 0.786, 0.094, 0.5871], ["O", 0.4121, 0.1674, 0.5916], ["Sc", 0.0542, 0.3325, 0.4702], ["Sc", 0.3547, 0.4813, 0.5046], ["O", 0.6476, 0.9348, 0.2855], ["O", 0.3991, 0.9048, 0.5601], ["Al", 0.0053, 0.9975, 0.6028], ["Sc", 0.3678, 0.9773, 0.4156], ["Sc", 0.0861, 0.8859, 0.5054], ["O", 0.2556, 0.6513, 0.3349], ["Sc", 0.7295, 0.132, 0.4593], ["O", 0.6989, 0.1889, 0.608], ["O", 0.6009, 0.6686, 0.5934], ["O", 0.0933, 0.2547, 0.7643], ["O", 0.8405, 0.1082, 0.3497], ["O", 0.7986, 0.5467, 0.5254], ["Sc", 0.9825, 0.5497, 0.5602], ["Sc", 0.2439, 0.9549, 0.3033], ["O", 0.693, 0.7464, 0.8038], ["O", 0.6536, 0.2582, 0.7031], ["Sc", 0.4432, 0.7914, 0.2995], ["O", 0.9643, 0.5276, 0.7135], ["O", 0.978, 0.1032, 0.2537], ["O", 0.6709, 0.0173, 0.5331], ["Sc", 0.8452, 0.372, 0.6599], ["O", 0.293, 0.3904, 0.587], ["O", 0.1031, 0.1242, 0.6544], ["Sc", 0.2626, 0.7175, 0.5193], ["O", 0.1866, 0.8633, 0.3745], ["O", 0.9946, 0.467, 0.2138], ["O", 0.2083, 0.2883, 0.479], ["Sc", 0.8185, 0.4319, 0.3751], ["O", 0.1648, 0.7715, 0.261], ["Sc", 0.2293, 0.4668, 0.7621], ["O", 0.1195, 0.9402, 0.7711], ["O", 0.6258, 0.2265, 0.4915], ["Sc", 0.7796, 0.6783, 0.5763], ["O", 0.5755, 0.6696, 0.7063], ["O", 0.9479, 0.6355, 0.3934], ["O", 0.8593, 0.5628, 0.6218], ["O", 0.44, 0.6983, 0.5146], ["Sc", 0.3206, 0.5051, 0.3619], ["O", 0.489, 0.4059, 0.523], ["Sc", 0.8318, 0.9551, 0.3055], ["O", 0.1646, 0.3824, 0.2993], ["O", 0.9044, 0.447, 0.8802], ["O", 0.1322, 0.9569, 0.579], ["Sc", 0.8958, 0.4812, 0.7895], ["O", 0.1469, 0.4985, 0.5165], ["Sc", 0.6424, 0.0784, 0.3366], ["O", 0.9747, 0.4568, 0.3279], ["Sc", 0.7575, 0.849, 0.6901], ["O", 0.869, 0.319, 0.4251], ["O", 0.5748, 0.0, 0.4136], ["O", 0.6598, 0.9457, 0.7349], ["Al", 0.8605, 0.9366, 0.4736], ["O", 0.8889, 0.8705, 0.5339], ["O", 0.1504, 0.2265, 0.3732], ["O", 0.4232, 0.5314, 0.784], ["Al", 0.6326, 0.2378, 0.773], ["O", 0.3184, 0.6971, 0.7447], ["Sc", 0.6233, 0.6239, 0.381], ["Sc", 0.1402, 0.6517, 0.3939], ["O", 0.4726, 0.4649, 0.3355], ["Sc", 0.5062, 0.7714, 0.4376], ["O", 0.1006, 0.5125, 0.8093], ["O", 0.9101, 0.9791, 0.7424], ["O", 0.3986, 0.7119, 0.6323], ["O", 0.1453, 0.4593, 0.4086], ["O", 0.6973, 0.9496, 0.6313], ["Sc", 0.6314, 0.0582, 0.6809], ["Sc", 0.6447, 0.4155, 0.4813], ["O", 0.3455, 0.65, 0.241], ["Sc", 0.2108, 0.1472, 0.4317], ["O", 0.7044, 0.8098, 0.4449], ["Sc", 0.4413, 0.5541, 0.6468], ["O", 0.9325, 0.6677, 0.8257], ["O", 0.9569, 0.1268, 0.5818], ["Al", 0.4143, 0.3282, 0.5821], ["O", 0.1732, 0.8164, 0.6849], ["Sc", 0.6213, 0.5634, 0.7691], ["Sc", 0.0079, 0.3046, 0.3564], ["Sc", 0.3075, 0.9673, 0.7429], ["O", 0.0775, 0.7059, 0.5034], ["Sc", 0.8805, 0.1501, 0.7555], ["O", 0.0104, 0.9469, 0.4401], ["H", 0.8964, 0.426, 0.2216], ["H", 0.3871, 0.6205, 0.2149], ["H", 0.1175, 0.7619, 0.2287], ["H", 0.9576, 0.1681, 0.2361], ["H", 0.1595, 0.6138, 0.8081], ["H", 0.9322, 0.6535, 0.8622], ["H", 0.8403, 0.3604, 0.8972], ["H", 0.9929, 0.4484, 0.8767]]}, "definitions": "The barrier for holes is the channel's valence edge less the insulator's, and that for electrons is the insulator's conduction edge less the channel's. By our own rule, the glass's valence edge passes over one filled level for every 20 anions, which in oxides usually puts it 0.2 to 0.7 eV under the highest, and with nitrogen can put it further. Its conduction edge passes over up to as many empty levels that are spread over fewer than ten atoms.", "run_times": ["r²SCAN and HSE06 on the channel in our DFT code, 2 runs (3 to 12 atoms): 8 to 30 s each on 16 vCPUs (AMD EPYC, Intel Xeon).", "melt, quench and vibrations of the glass with PET-MAD, 6 runs (105 atoms): 1,690 to 1,758 s each on 4 vCPUs (AMD EPYC).", "r²SCAN relaxation of the glass in our DFT code, 6 runs (105 atoms): 90 to 302 s each on 16 vCPUs (AMD EPYC, Intel Xeon).", "levels of the glass in our DFT code, once with HSE06 and twice with dielectric-dependent PBE0, 6 runs (105 atoms): 228 to 776 s each on 16 vCPUs (AMD EPYC, Intel Xeon).", "melt and quench of the film with PET-MAD, 16 runs (132 atoms): 1,525 to 1,993 s each on 4 vCPUs (AMD EPYC).", "relaxation of the sheet on the film with PET-MAD and D3, 16 runs (168 atoms): 398 to 735 s each on 4 vCPUs (AMD EPYC).", "r²SCAN+rVV10 relaxation of the stack in our DFT code, 16 runs (168 atoms): 62 to 226 s each on 16 vCPUs (AMD EPYC, Intel Xeon)."]}